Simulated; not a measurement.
{"material": "amorphous Ge₁₃Te₅₅Se₃₂", "nominal_atomic_percent": {"Ge": 13.0, "Se": 32.0, "Te": 55.0}, "how_its_cells_were_made": "A learned potential (a NEP) cooled 6 melts of about 100 atoms (starting temperature 1200 K) at 0.7 K/ps, under 0.3 GPa, and another, PET-MAD, annealed them. VASP, in r²SCAN+rVV10 without spin, then relaxed each glass's atoms and volume at 0 K. The melts were cooled under a load, which was chosen to bring six trial glasses near their measured densities. So fast a quench leaves more disorder than a real glass has, and the composition may really crystallise or unmix.", "cell": "Number 6 of 6. One cell's values scatter about the glass's.", "atoms_in_the_cell": {"Ge": 13, "Se": 32, "Te": 55}, "structure": {"method": "A learned potential's quench, last relaxed in r²SCAN+rVV10 by our DFT code.", "cubic_cell_side_angstrom": 15.057, "positions_angstrom": {"Ge": [[6.04, 10.48, 10.13], [3.08, 12.69, 9.39], [7.41, 8.62, 7.16], [8.98, 12.59, 11.35], [13.66, 9.45, 9.47], [5.16, 2.87, 12.7], [4.99, 6.95, 6.21], [3.74, 4.91, 10.86], [6.69, 3.8, 5.36], [1.06, 7.42, 11.13], [11.62, 12.16, 3.93], [14.23, 12.16, 8.17], [11.41, 14.34, 9.18]], "Se": [[13.09, 10.26, 7.29], [5.37, 0.75, 11.64], [12.78, 14.6, 11.12], [0.87, 3.56, 5.56], [12.17, 8.31, 10.93], [4.57, 4.86, 5.13], [6.6, 12.39, 11.41], [10.12, 10.77, 12.3], [9.81, 12.61, 9.1], [6.43, 2.01, 3.8], [10.32, 13.09, 5.73], [10.52, 12.78, 1.88], [13.0, 14.08, 7.42], [6.07, 2.7, 14.89], [5.11, 13.77, 8.59], [11.17, 9.85, 4.28], [14.17, 11.56, 10.48], [0.43, 8.07, 8.94], [3.66, 10.49, 10.19], [6.07, 4.55, 11.29], [3.08, 7.94, 7.19], [6.43, 8.36, 4.96], [3.02, 4.49, 8.65], [3.44, 7.23, 11.0], [6.79, 10.8, 7.89], [2.86, 3.53, 12.59], [0.82, 9.24, 12.59], [6.28, 6.78, 8.23], [14.93, 5.43, 11.68], [10.4, 1.36, 8.53], [6.94, 8.52, 11.2], [10.5, 7.59, 1.77]], "Te": [[8.82, 1.05, 3.95], [8.8, 10.16, 3.19], [7.12, 12.59, 0.25], [2.51, 13.01, 3.04], [2.39, 0.7, 3.05], [10.35, 4.16, 6.69], [9.48, 1.81, 1.37], [1.6, 12.4, 7.21], [12.32, 5.93, 10.04], [11.84, 2.23, 5.04], [8.02, 12.44, 4.71], [14.62, 13.63, 1.5], [13.74, 2.47, 1.26], [9.84, 5.66, 0.3], [0.23, 0.6, 14.29], [3.1, 12.52, 13.48], [4.69, 12.26, 4.72], [3.29, 7.24, 2.79], [13.9, 6.45, 14.11], [4.84, 14.13, 14.96], [2.0, 14.02, 11.43], [11.77, 2.91, 13.21], [0.38, 6.89, 4.27], [7.78, 1.0, 10.97], [14.16, 12.42, 4.09], [8.2, 0.51, 7.26], [3.5, 5.16, 1.08], [14.78, 11.54, 14.67], [9.4, 3.89, 12.2], [5.89, 8.38, 0.26], [13.09, 6.5, 5.76], [14.2, 4.48, 7.25], [6.83, 2.82, 7.82], [0.47, 1.06, 5.83], [9.63, 6.16, 9.07], [3.34, 1.96, 8.61], [3.11, 8.82, 14.01], [2.62, 1.42, 0.33], [9.99, 8.3, 7.34], [9.22, 14.68, 12.86], [6.29, 5.19, 0.52], [0.77, 1.04, 8.63], [1.61, 9.05, 5.45], [0.23, 4.72, 0.62], [9.46, 6.64, 12.77], [4.79, 14.6, 6.2], [8.76, 5.31, 4.85], [12.42, 10.14, 14.77], [11.63, 15.04, 1.28], [13.11, 8.08, 1.46], [1.83, 9.23, 1.37], [5.96, 10.69, 1.89], [12.03, 3.98, 3.05], [7.97, 9.59, 13.3], [13.19, 2.06, 11.02]]}}, "density": {"method": "The volume that VASP's r²SCAN+rVV10 gave after the learned potential's quench.", "known_error": "It was about 4% under the measured density in 32 chalcogenide glasses and films.", "g_per_cm3": 5.1}, "thermal_conductivity": {"method": "Calculated by the harmonic theory of Allen and Feldman, in r²SCAN+rVV10 without spin, by our plane-wave PAW DFT code. That relaxed the cell's atoms again at its volume, to 0.003 eV/Å, and found its force constants by perturbation theory, at 300 eV and Γ. They were interpolated to 4×4×4 wavevectors. The long-ranged forces of the Born charges are left out in this cell, where the filled and empty levels at that k-point, which may be a defect's, lie within 0.5 eV, and the levels there are smeared by 0.05 eV. A mode's diffusivity sums its couplings to the others by the heat flux, and we gave that sum's delta function a Gaussian's standard deviation of 0.29 meV, which is four spacings of the lower half of the modes. The modes have Bose–Einstein statistics, and the structure is frozen at every temperature. Anharmonicity, the long free paths of sound waves, any electrons' heat and a film's interfaces are left out.", "known_error": "It usually reads low, and it failed its check on changes. For about 35 chalcogenide glasses and films at room temperature, it gave a median of about 0.75 of the measured value, and 0.6 to 1.15 for eight in ten. Most bulk selenides read about 0.7, as did Ge₂Sb₂Te₅, the best-measured film, while one laboratory's films and two Te-rich glasses mostly read high. It followed the changes among bulk Ge–Ga–Se glasses, but among like tellurides it did worse than assuming none. Other temperatures are unchecked, and many such glasses soften or crystallise below 600 K.", "cautions": ["Some of these results are doubtful; see the notes after them."], "at_300_k_w_per_m_k": 0.127, "along_x_y_and_z_at_300_k_w_per_m_k": [0.134, 0.134, 0.113], "by_temperature_w_per_m_k": {"100 K": 0.121, "150 K": 0.124, "200 K": 0.126, "250 K": 0.127, "300 K": 0.127, "400 K": 0.127, "500 K": 0.128, "600 K": 0.128}, "notes_on_the_results": {"cautions": ["In this cell, some interpolated modes away from Γ are imaginary, and are left out."]}}, "run_times": ["r²SCAN+rVV10 relaxation, perturbation theory and Allen–Feldman sums in our DFT code (100 atoms): 5,303 s on 16 vCPUs (Intel Xeon)."]}